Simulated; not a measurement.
{"capacitor": "A film of wurtzite AlN (0001), 8 cation planes thick, at the polar bulk's lattice, between O-ended IrO₂(100) electrodes", "model": "It's a periodic stack at 0 K, which starts as one domain with abrupt, coherent interfaces, though the search may move their outermost anions. One slab of the electrode joins the film's top to the next image's bottom, which shorts the capacitor. The cell's area is 83.3 Å², each plane has 10 of the film's cations, and the electrodes are strained onto it. Unless a change is named, the film starts stoichiometric, in whole bilayers. Polarisation is counted from the flat, layered form's, so it points to the metal-polar face.", "method": "Plane-wave PAW DFT in VASP 6.6.1 at 520 eV, with 2 irreducible k-points, Gaussian smearing of 0.15 eV and no spin. For each face the learned potential PET-MAD proposed structures, from a basin-hopping search of the registry and the outermost atoms' places, at one orientation of the electrode. Where it found several low ones, they were ranked by three DFT steps each, in a film of 6 cation planes whose middle was held as in the bulk. The whole stack's atoms and its third cell vector were then relaxed in r²SCAN+rVV10, with PET-MAD proposing the steps. Every other method is a single point on that structure. A barrier is the distance from the Fermi level to the film's band edge, extrapolated to its outermost cations along the straight line of the electrostatic potential at its middle's atoms, whose slope is the field. In a polar (001) fluorite that line is fitted with a tail from each face, which falls to 31% a plane, so its field is the one that the middle would have without the faces' distortions. r²SCAN+rVV10's edges are those of a crystal that repeats the film's middle, on a Γ-centred mesh and without spin–orbit coupling. Each other method's edges are those, moved by its difference from r²SCAN+rVV10 in the bulk. r²SCAN+rVV10, PBEsol, LDA and RPBE, whose gaps are too small, are each self-consistent in the whole stack, as is TASK, whose gap is wider. The values with HSE06's edges keep r²SCAN+rVV10's potential and Fermi level in the stack. The polarisation is the Berry phase of the crystal that repeats the middle, and the displacement field adds the electrons' response to the film's field, by PBEsol's optical permittivity. A layer's offset is null where it lacks a fifth or more of the bulk's anions. A contact is a pair within 1.2 times the sum of its covalent radii, and isn't a bond where anions lie between two metals.", "known_errors": "These ideal interfaces miss our marks against measured ones, which are rough, oxidised and full of defects. Our 52 barriers with HSE06's edges are a mean of 0.6 eV (28%) off, counting three that we couldn't calculate as wholly wrong, and their changes between electrodes 0.47 eV (94%), with 71% of signs right. In GaN the Fermi level always came out too near the valence band, by up to 1.2 eV. In our own tests, HSE06 in the whole stack differed from its edges alone by a mean of 0.15 eV, and by up to 0.7 (25%). An electrode twice as thick moved two stacks' barriers by up to 0.07 eV (3%), and Quantum ESPRESSO matched VASP's PBEsol barriers to a mean of 0.01 eV (under 1%). The barriers' changes on switching also miss our mark. Eight are a mean of 0.7 eV (130%) from measured ones, which is worse than guessing no change. SrRuO₃'s screening length on BaTiO₃ is 2.1 and 3.4 times two measured ones. An electrode twice as thick moved two stacks' changes by 0.05 eV (14 and 10%). Faces of nearly the same energy can have very different barriers, and the search can miss a lower one. Between HfO₂, Hf₀.₅Zr₀.₅O₂ and ZrO₂ on one electrode, beyond the usual shift between those films, 30% of the barriers differed by over 0.25 eV (14% of their mean), and the worst by 2.5 eV, which can reverse the change on switching. So such a difference may come from the face that was found, and not from the film or electrode.", "numerical_checks": "The relaxation took 8 DFT points, and left a largest force of 0.019 eV/Å. A single point with spin ended with moments of up to 0.44 µB, on Ir, and an energy 0.067 eV a cell lower. A finer k-mesh moves PBEsol's barriers by up to 0.003 eV (0.1% of its gap), and the voltage across the film from -0.231 to -0.232 V (by 1%). Spin moves r²SCAN+rVV10's barriers by up to 0.009 eV (0.2% of its gap), and the voltage across the film from -0.295 to -0.305 V (by 3%).", "doubts": ["Some of these results are doubtful; see the notes after them."], "the_film's_bulk": {"lattice": "stress-free", "atoms_in_its_cell": 4, "that_cell's_r²SCAN+rVV10_edges_A": [3.101, 3.101, 4.968], "angles_deg": [90.0, 90.0, 120.0], "gaps_eV": {"r²SCAN+rVV10": 4.93, "PBEsol": 4.22, "LDA": 4.32, "RPBE": 4.34, "TASK": 6.01, "HSE06": 5.67}, "the_polar_phase's_r²SCAN+rVV10_polarisation_across_the_film_uC_per_cm2": 135.2, "its_PBEsol_optical_permittivity": 4.7}, "the_electrodes": {"crystal": "rutile IrO₂", "face": "O-ended IrO₂(100)", "r²SCAN+rVV10_bulk_a_b_c_A": [4.493, 4.493, 3.176], "principal_strains_to_fit_the_film_percent": [-0.4, -2.4], "atomic_planes": 15, "atoms_in_its_first_plane": {"O": 6}}, "on_switching": {"about": "The downward state is the upward one inverted. Each polarity has its own lowest interfaces, so these include any change in their bonding or registry, which a real electrode may not follow. The effective screening length is ε₀ times the barrier's change over the displacement field's, and is negative where that bonding outweighs the imperfect screening.", "either_electrode": {"electron_barrier_with_the_polarisation_pointing_away_less_towards_it_eV": {"r²SCAN+rVV10": 0.3, "PBEsol": 0.23, "LDA": 0.24, "RPBE": 0.25, "TASK": 0.29, "the_methods_agree_in_sign": "yes", "PBEsol_on_a_finer_k-mesh": 0.23, "r²SCAN+rVV10_with_spin": 0.3}, "r²SCAN+rVV10_effective_screening_length_A": 0.01}}, "polarised_upwards": {"outcome": "It stays polar, with 99% of the bulk's polarisation across its middle.", "between_the_outermost_cation_planes_A": 17.46, "barriers_at_the_bottom_and_top_eV": {"HSE06's edges on r²SCAN+rVV10's line-up": {"for_electrons": [3.68, 3.39], "for_holes": [1.98, 2.28]}, "r²SCAN+rVV10": {"for_electrons": [3.59, 3.29], "for_holes": [1.33, 1.63]}, "PBEsol": {"for_electrons": [2.99, 2.76], "for_holes": [1.22, 1.45]}, "LDA": {"for_electrons": [3.11, 2.87], "for_holes": [1.2, 1.44]}, "RPBE": {"for_electrons": [3.09, 2.84], "for_holes": [1.24, 1.49]}, "TASK": {"for_electrons": [4.5, 4.21], "for_holes": [1.5, 1.79]}, "PBEsol_on_a_finer_k-mesh": {"for_electrons": [2.99, 2.76], "for_holes": [1.22, 1.45]}, "r²SCAN+rVV10_with_spin": {"for_electrons": [3.6, 3.29], "for_holes": [1.32, 1.63]}}, "upward_field_in_the_film_MV_per_cm": {"r²SCAN+rVV10": -1.7, "PBEsol": -1.3, "LDA": -1.4, "RPBE": -1.4, "TASK": -1.7}, "r²SCAN+rVV10_in_the_middle": {"upward_polarisation_of_its_structure_at_no_field_uC_per_cm2": 134.2, "upward_displacement_field_uC_per_cm2": 133.5, "strain_across_the_film_percent": -0.1}, "r²SCAN+rVV10_cation_planes_from_the_bottom": {"height_A": [0.0, 2.52, 5.0, 7.48, 9.96, 12.44, 14.93, 17.46], "cations'_offset_above_their_layer's_anions_A": [0.89, 0.58, 0.58, 0.58, 0.58, 0.58, 0.58, 0.41], "that_offset_in_the_bulk_A": [0.59, 0.59, 0.59, 0.59, 0.59, 0.59, 0.59, 0.59], "states_at_the_Fermi_level_per_eV_and_cation": [0.0089, 0.0006, 9.2e-05, 1.3e-05, 2.3e-05, 0.0002, 0.002, 0.0079], "cations'_mean_Bader_charge_e": [2.42, 2.4, 2.4, 2.4, 2.4, 2.4, 2.4, 2.37]}, "r²SCAN+rVV10_interfaces": {"bottom": {"outermost_cations_to_the_electrode's_first_plane_A": 1.89, "outermost_non-metals'_heights_beyond_those_cations_A": {"N": [0.3, 0.32, 0.37, 0.5, 0.56, 0.72, 0.77, 1.38, 1.76, 2.18]}, "bonds_between_non-metals": [{"pair": "N–N", "per_nm2": 2.4, "shortest_and_mean_A": [1.37, 1.39]}], "this_face_has_reacted": "The electrode took 3 of the film's N in each cell, against 10 of its cations in a plane.", "anions_that_changed_places": "In each cell, 3 of the electrode's O changed places with the film's N. The distance to the electrode, its buckling and its charge count each where it now lies, and the other values where it came from.", "Bader_charge_of_the_electrode's_nearer_half_e_per_nm2": -1.53, "outermost_non-metals'_mean_Bader_charges_e": {"N": -1.44}, "search": "PET-MAD relaxed 192 structures, and DFT tried 4. In J/m² over the chosen one they had 0.00, 0.04, 0.17, 0.10 in r²SCAN+rVV10, roughly, and 0.00, 0.04, 0.14, 0.15 on PET-MAD."}, "top": {"outermost_cations_to_the_electrode's_first_plane_A": 1.55, "that_plane's_buckling_A": 0.5, "outermost_non-metals'_heights_beyond_those_cations_A": {"N": [-0.74, -0.72, -0.68, -0.67, -0.67, -0.67, -0.54, -0.48, -0.44, 1.55]}, "this_face_has_reacted": "The electrode took 1 of the film's N in each cell, against 10 of its cations in a plane.", "anions_that_changed_places": "In each cell, 1 of the electrode's O changed places with the film's N. The distance to the electrode, its buckling and its charge count each where it now lies, and the other values where it came from.", "Bader_charge_of_the_electrode's_nearer_half_e_per_nm2": -7.51, "outermost_non-metals'_mean_Bader_charges_e": {"N": -2.23}, "search": "PET-MAD relaxed 192 structures, and DFT tried 4. In J/m² over the chosen one they had 0.03, 0.00, 0.01, 0.02 in r²SCAN+rVV10, roughly, and -0.00, 0.00, 0.02, 0.05 on PET-MAD."}}, "r²SCAN+rVV10_structure": {"formula": "N80Al80O60Ir30", "cell_A": [[0.0, 5.371, 0.0], [-15.503, 0.0, 0.0], [5.15, -0.588, 31.973]], "only_these_atoms_are_printed": "those from 0.7 Å inside the outermost cations' planes to 3.7 Å outside"}}, "notes_on_the_results": {"doubts": ["In this stack, the bottom electrode's planes 1 and 2, counted from the film, rearranged, with atoms up to 1.3 Å (rms) from its crystal's sites.", "In this stack, the top electrode's plane 1, counted from the film, rearranged, with atoms 1.4 Å (rms) from its crystal's sites.", "In this stack, the bottom face reacted in the search and isn't abrupt, as the electrode took 3 of the film's N in each cell, against 10 of its cations in a plane.", "In this stack, the top face reacted in the search and isn't abrupt, as the electrode took 1 of the film's N in each cell, against 10 of its cations in a plane."]}, "run_times": ["r²SCAN+rVV10 relaxation of the film's bulk crystal in VASP (4 atoms): 126 s on 32 vCPUs (AMD EPYC).", "r²SCAN+rVV10, PBEsol, LDA, RPBE, TASK band edges of the film's bulk crystal in VASP (4 atoms): 22 s on 32 vCPUs (AMD EPYC).", "HSE06 band edges of the film's bulk crystal in VASP (4 atoms): 49 s on 32 vCPUs (AMD EPYC).", "r²SCAN+rVV10 Berry phases and PBEsol optical permittivity of the film's bulk crystal in VASP (4 atoms): 206 s on 32 vCPUs (Intel Xeon).", "r²SCAN+rVV10 relaxation of an electrode's bulk crystal in VASP (6 atoms): 997 s on 16 vCPUs (AMD EPYC).", "search for an interface's structure with the learned potential PET-MAD, 2 runs (170 atoms): 1,017 to 1,295 s each on 32 vCPUs (AMD EPYC).", "first relaxation of a capacitor with the learned potential PET-MAD, 8 runs (210 to 250 atoms): 16 to 31 s each on 8 vCPUs (AMD EPYC, Intel Xeon).", "r²SCAN+rVV10 relaxation of a capacitor in VASP, with steps from PET-MAD, 8 runs (210 to 250 atoms): 1,313 to 5,284 s each on 32 vCPUs (AMD EPYC, Intel Xeon).", "r²SCAN+rVV10 single point of a capacitor in VASP, with Bader charges by critic2 (250 atoms): 1,150 s on 32 vCPUs (Intel Xeon).", "PBEsol, LDA, RPBE single points of a capacitor in VASP (250 atoms): 1,581 s on 32 vCPUs (AMD EPYC).", "PBEsol single point of a capacitor in VASP (250 atoms): 1,262 s on 32 vCPUs (Intel Xeon).", "r²SCAN+rVV10 single point of a capacitor with spin in VASP (250 atoms): 3,559 s on 32 vCPUs (AMD EPYC).", "TASK single point of a capacitor in VASP (250 atoms): 1,572 s on 32 vCPUs (Intel Xeon).", "r²SCAN+rVV10 band edges and Berry phase of a crystal that repeats the film's middle in VASP (4 atoms): 47 s on 32 vCPUs (AMD EPYC)."]}